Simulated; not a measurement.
{"formula": "La2Ni4GeP3", "space_group": "P4mm", "property": "orbital make-up of the electronic states", "method": {"name": "r²SCAN, with Löwdin's projections of the states", "program": "our DFT code", "known_error": "In our tests on 61 crystals, our DFT code and VASP agreed within 0.05 eV on a centre and 1 point on a share nine times in ten, but another choice of orbitals often changes a share by 10 to 60% of itself, and typically moves a centre by 0.1 eV, or by 0.3 for an early metal's d and 0.7 for a metal's p."}, "notes": ["Our DFT code projects the states on free atoms' orbitals, made orthogonal by Löwdin's method, and our own script averages over energy, so counts and shares are approximate.", "A shell's centre is the mean energy of the middle 80% of its filled states, over all its element's atoms, and its marks are the means around their 10% and 90% points. Its count includes its share of the bonds, so a formally empty shell has one too.", "Energies are from the Fermi level, and states are counted down to −12 eV, or −17 for La 5d, Ge 4s, Ge 4p and P 3p. A shell may have gaps between its marks, so its centre is a mean and needn't be a level. Weight in a distant band can pull a mark far out, and the centre too.", "Densities of states are of both spins, and are converged to about 5%, except beside narrow peaks and in dips. Those at the Fermi level are averaged over about 0.1 eV, so beside a steep edge they take in its tail.", "The rest of the states lies in shells that aren't named, such as most elements' outer s, or in no orbital, as between the atoms. Most metals' empty p shells aren't projected on, so their neighbours' counts and shares take in part of that weight.", "The d shell of La is wide enough to take in part of the neighbours' states, so its weight in the filled states and at the Fermi level can be too high.", "The f shell of La is empty in the free atom, so its count is mixed in from other states, and its weight in the filled states and at the Fermi level depends much on the projection."], "values": {"filled_shells": {"La 5d": {"electrons_per_atom": 2.3, "centre_eV": null, "lower_mark_eV": null, "upper_mark_eV": -0.5}, "La 4f": {"electrons_per_atom": 0.2, "centre_eV": -2.29, "lower_mark_eV": -6.1, "upper_mark_eV": -0.3}, "Ni 3d": {"electrons_per_atom": 8.9, "centre_eV": -2.17, "lower_mark_eV": -4.0, "upper_mark_eV": -0.7}, "Ge 4s": {"electrons_per_atom": 1.4, "centre_eV": -9.13, "lower_mark_eV": -10.4, "upper_mark_eV": -4.7}, "Ge 4p": {"electrons_per_atom": 2.9, "centre_eV": -3.5, "lower_mark_eV": -6.9, "upper_mark_eV": -0.9}, "P 3p": {"electrons_per_atom": 3.7, "centre_eV": -4.46, "lower_mark_eV": -6.4, "upper_mark_eV": -1.5}}, "states_at_the_fermi_level_per_eV_per_atom": 0.46, "mean_states_per_eV_per_atom_in_ranges_from_the_fermi_level": {"−1.5 to 0 eV": 0.78, "−0.3 to 0 eV": 0.49, "0 to 0.3 eV": 0.41, "0 to 1.5 eV": 0.39}, "shares_at_the_fermi_level_percent": {"Ni 3d": 46, "La 5d": 20, "P 3p": 15, "Ge 4p": 7, "La 4f": 4, "Ge 4s": 1, "the rest": 8}, "states_at_the_fermi_level_per_eV_per_atom_of_its_element": {"La 5d": 0.46, "La 4f": 0.092, "Ni 3d": 0.52, "Ge 4s": 0.036, "Ge 4p": 0.33, "P 3p": 0.22}}, "structure": {"cell": {"a": 4.034, "c": 9.778}, "sites": [["La", "1a", 0, 0, 0], ["La", "1b", 0.5, 0.5, 0.4888], ["Ni", "2c", 0.5, 0, 0.2436], ["Ni", "2c", 0.5, 0, 0.7542], ["Ge", "1a", 0, 0, 0.6273], ["P", "1a", 0, 0, 0.3595], ["P", "1b", 0.5, 0.5, 0.1332], ["P", "1b", 0.5, 0.5, 0.8579]], "relaxed_in": "r²SCAN", "starting_structure": "a calculated one from the Materials Project"}, "ground_state": {"method": "r²SCAN", "program": "our DFT code", "energy_above_hull_meV_per_atom": 34, "magnetic_order": "none"}, "notes_on_the_results": {"notes": ["Part of La 5d lies far down, among the s bands, which pull its lower mark down to −9.7 eV, and can pull its centre too, which comes out at −3.23 eV, so neither is given as a value.", "Within 1.5 eV of the Fermi level the density of states, per eV and atom and averaged over about 0.1 eV, is highest (1.64) at −0.65 eV. It stays above half of that from −0.88 to −0.38 eV. Within 1.5 eV of the Fermi level it is lowest (0.28) at +0.65 eV."]}, "run_times": {"this_property": ["Our DFT code, r²SCAN single point with density of states (10 atoms, 324 k-points, 1,792-point k-mesh for the density of states): 23 s on 16 vCPUs (AMD EPYC)."]}}